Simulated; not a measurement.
{"formula": "RbCaCoBr5", "space_group": "C2/c", "property": "altermagnetism and spin splitting", "method": {"name": "r²SCAN+U+rVV10 (U = 2.3 eV on Co)", "program": "dft", "known_error": "Its classing of a given order agreed with a second analysis for all 137 antiferromagnets in our tests, so it is as sure as the calculated order and structure."}, "notes": ["These values belong to the calculated collinear order, which may well not be the real one, and another order would have others.", "In the calculated order, spins are opposed in all of the Co–Co pairs at 5.62 Å and in none at 6.83 Å. The real crystal's pattern can be another.", "The remaining notes are on the crystal's structure and ground state.", "In our tests on five chlorides and bromides, the gap in r²SCAN with a U was up to 1.5 eV too narrow.", "r²SCAN+U+rVV10 can choose the wrong magnetic order, or give one to a crystal that really has none."], "caution": "The crystal's structure or ground state is in some doubt; see the notes after the results.", "structure": {"cell": {"a": 9.349, "b": 12.505, "c": 10.083, "beta": 112.9}, "sites": [["Rb", "4e", 0, 0.3532, 0.25], ["Ca", "4a", 0, 0, 0], ["Co", "4e", 0, 0.6843, 0.25], ["Br", "4e", 0, 0.0891, 0.25], ["Br", "8f", 0.1206, 0.2101, 0.6211], ["Br", "8f", 0.1807, 0.4251, 0.9429]], "relaxed_in": "r²SCAN+U+rVV10 (U = 2.3 eV on Co)", "starting_structure": "a calculated one from the Alexandria database"}, "values": {"is_altermagnet": false, "largest_spin_moment_within_a_sphere_μB": 2.62}, "ground_state": {"method": "r²SCAN+U+rVV10", "program": "dft", "energy_above_hull_meV_per_atom": 45, "magnetic_order": "antiferromagnetic", "kind_of_order_is_decided_in_this_method": false}, "notes_on_the_results": {"notes": ["It isn't an altermagnet, since a translation takes one spin's atoms to the other's, which makes the two spins' bands the same at every k-point. None of the orders that were searched is one.", "The remaining notes are on the crystal's structure and ground state.", "The magnetic order is undecided, since the lowest states are too close to rank with confidence.", "The gap depends on the order: in r²SCAN+U+rVV10 and on the same k-points, another state, with a net moment of 3.0 μB per formula unit, has a gap that is 0.16 eV narrower."]}}